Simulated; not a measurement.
{"formula": "Ba2Ru2P2N", "space_group": "C2/m", "property": "electric field gradients and quadrupole couplings", "method": {"name": "r²SCAN", "program": "dft", "known_error": "In our tests on 74 crystals, 83 quadrupole couplings of various elements lay typically 10% from the measured ones, and within 25% four times in five, though small ones can be far off."}, "notes": ["The gradients are for atoms at rest. Vzz is the tensor's principal value of largest size. A coupling is the size of eQVzz/h, for the isotope's tabulated quadrupole moment Q (Stone, IAEA, INDC(NDS)-0833, 2021)."], "caution": "Some of these results are doubtful; see the notes after them.", "structure": {"cell": {"a": 11.544, "b": 3.962, "c": 7.48, "beta": 122.98}, "sites": [["Ba", "4i", 0.4368, 0, 0.677], ["Ru", "4i", 0.1833, 0, 0.0596], ["P", "4i", 0.2015, 0, 0.765], ["N", "2a", 0, 0, 0]], "relaxed_in": "r²SCAN", "starting_structure": "a calculated one from the Alexandria database"}, "values": {"sites": {"Ba": {"Vzz_1e21_V_per_m2": -4.05, "asymmetry": 0.84, "isotope": "137Ba", "quadrupole_coupling_size_MHz": 23.1, "highest_NQR_line_MHz": 12.8}, "Ru": {"Vzz_1e21_V_per_m2": -2.25, "asymmetry": 0.54, "isotope": "101Ru", "quadrupole_coupling_size_MHz": 25.0, "highest_NQR_line_MHz": 7.14}, "P": {"Vzz_1e21_V_per_m2": -2.99, "asymmetry": 0.32}, "N": {"Vzz_1e21_V_per_m2": 1.67, "asymmetry": 0.53, "Vzz_axis": "along b", "isotope": "14N", "quadrupole_coupling_size_MHz": 0.828, "highest_NQR_line_MHz": 0.73}}}, "ground_state": {"method": "r²SCAN", "program": "dft", "energy_above_hull_meV_per_atom": 88, "magnetic_order": "none"}, "notes_on_the_results": {"notes": ["By Löwdin's projections, N's p orbital along the axis of Vzz holds 1.30 electrons, and the two across it 1.34 each on average. These counts move charge from anions to cations, so they compare only between sites with like neighbours, and to about 0.03 electron. In our tests an imbalance of under 0.2 electron followed the gradient poorly.", "At Ba, Ru and P, a coarser mesh of k-points may change the gradient by up to a quarter, or by 0.04 × 10²¹ V/m² where it is small.", "Where the asymmetry is near 1, Vzz's sign and axis say little."]}, "run_times": {"this_property": ["r²SCAN single point with electric field gradients, 2 runs (7 atoms): 22 s (3,267 k-points) and 29 s (1,536 k-points) on 16 vCPUs.", "r²SCAN single point (7 atoms, 675 k-points): 11 s on 16 vCPUs (AMD EPYC).", "Together these used 17 vCPU-minutes."]}}